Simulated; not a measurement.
{"property": "core-level binding energies and their shifts (XPS)", "surface": "bare TiN(100)", "species": "MeSO3H (methanesulfonic acid), adsorbed whole. 2 of its O are each bonded to 1 Ti of the surface.", "structure_from": "r²SCAN+rVV10 in our DFT code relaxed it, after a search with a learned potential. It's the lowest structure found in which the adsorbate stays whole, but the search also met a lower product of a reaction. In that functional it lies at -0.97 eV from the clean slab and the free adsorbate.", "series": ["Core levels after adsorption of MeSO3H on the metals, nitrides and oxides that meet in selective deposition, changing the surface"], "slab": "The slab was cut from the bulk crystal, with 4 atomic layers. The lowest 2 are held at the bulk's places. Here its cell has 52 Ti, 52 N, C, S, 3 O and 4 H in all, on 1.16 nm², which makes 0.86 of the added species per nm².", "definition": "A binding energy is the energy that takes one electron out of that atom's core shell, with the other electrons relaxed and the nuclei held, as in the main line of an X-ray photoelectron spectrum (XPS). It counts from the Fermi level. For a shift from a gas, the clean face's work function is added. A shift is this line less the other, so that a positive one is a higher binding energy. Its initial-state part is the change in the depth of the shell's Kohn–Sham level without a hole, and its final-state part is the rest, which is negative where the hole is better screened. Satellites, multiplets and vibrations are left out.", "method": "Plane-wave PAW DFT in VASP 6.6.1, in r²SCAN, RPBE and PBEsol, all on that one structure, with a cutoff of 450 eV, real-space projectors, Gaussian smearing of 0.15 eV, a Γ-centred 3×3 mesh, and the Coulomb kernel cut off across the vacuum. The PAW files are Ti_sv, N_GW, C, S_GW, O and H. Each energy is the difference of two self-consistent total energies, with and without the hole (ΔSCF). The hole is spherical and has no spin, and the rest of the core is frozen. The runs have no spin. The electron goes to the Fermi level. Our own classical correction, for a charge and its mirror image with the calculated dipole, takes out the repulsion of the hole's periodic images. Charges are Bader's, from critic2, and count the hole's own. They're only a rough guide to a shift, since a hole makes its atom's basin swell, and the border between two atoms of one element moves easily. So a species' gain of Bader electrons overstates what the hole draws from the slab, most of all where its atom is bonded to the surface. A bond here is a distance within about 0.4 Å of the sum of two covalent radii.", "scale": "The calculation gives only differences, so each functional is made to match one measured line of each element, which no shift depends on: O 1s at 539.9 eV in H2O gas (as given by Ozaki et al., 2016); S 2p3/2 at 170.2 eV in H2S gas (as given by Jolly, 1980); C 1s at 290.84 eV in CH4 gas (as given by Wang and Chong, 2025); Ti 2p3/2 at 453.8 eV from the Fermi level in titanium (as given by the X-Ray Data Booklet); N 1s at 405.52 eV in NH3 gas (as given by Jana and Herbert, 2023).", "known_errors": "Our lab check was on faces of metals, clean and with atoms or small molecules. r²SCAN missed 19 measured shifts of the substrate's own top atoms by 0.07 eV on average, or 20% of their mean size (RPBE by 0.06 eV and PBEsol by 0.06 eV), and by 0.1 at most, and had the right sign in 15 of the 15 of 0.2 eV or more. It missed 34 binding energies by 0.20 eV on average, or 0.05% (RPBE by 0.26 eV and PBEsol by 0.27 eV), and by 0.7 at most. In a change of those from one species or surface to another it missed by 0.29 eV, or 23% of the changes' mean size. That met our own marks. It had no case like this one, with such a species on this sort of substrate, so these values' errors may be larger. The scale of Ti is set in a metallic crystal, and carries over to other materials less well. On such scales r²SCAN's binding energies of gases were off from measurements by -0.1 to +0.1 eV for Sn, -1.2 to -0.3 eV for Ti, -1.1 to -0.3 eV for Cr, +0.3 to +0.4 eV for Fe and +0.2 to +0.9 eV for Co (at most 0.3%), and no other element was tested. A distance between such a line and another element's has that error too, and shifts between like compounds should be surer. On the molecules by which we chose the PAW files, r²SCAN's shifts differed on average from those of all-electron PySCF, whose whole core relaxes, by 0.03 eV for O (2%; 8 molecules; 0.05 eV in the final-state part alone), 0.29 eV for S (6%; 6 molecules; 0.05 eV in the final-state part alone), 0.05 eV for C (1%; 10 molecules; 0.03 eV in the final-state part alone), 0.09 eV for Ti (3%; 3 molecules; 0.10 eV in the final-state part alone) and 0.04 eV for N (1%; 8 molecules; 0.02 eV in the final-state part alone). In tests on Al, Cu or Ru, a line moved by 0.02 eV on average and 0.07 at most with the holes twice as far apart, at the same coverage (6 holes, in PBEsol); by 0.01 eV on average and 0.02 at most with a finer k-mesh (6 holes, in PBEsol); by 0.04 eV on average and 0.14 at most with a cutoff of 600 eV and exact projectors (6 holes, in r²SCAN). At the top of a tall species the holes' distance moved one by 0.11 eV. No thicker slab of a metal was tested. No shift of a surface species from a free molecule was checked against measurements, and such a one also has the error of the face's vacuum level. The lines are for this coverage, and include the field of the species in the other cells. In three PBEsol tests outside metals, a quarter of the coverage moved a line by 0.14 to 0.37 eV, or 14 to 27% of the species' change to the vacuum level. A line also depends on its structure: bonds 0.02 Å shorter moved one molecule's Hf 4f by 0.22 eV.", "substrate": {"about": "Its own lines are of a hole in a supercell of 128 atoms of the bulk crystal, at the slab's calculated lattice. The scales' crystals have lattices of their own, so even a pure metal's line can differ a little from the one that sets its scale.", "binding_energy_eV": {"Ti 2p3/2": {"r²SCAN": 454.73, "RPBE": 454.75, "PBEsol": 454.76}, "N 1s": {"r²SCAN": 397.22, "RPBE": 397.22, "PBEsol": 397.43}}, "clean_face's_work_function_eV": {"r²SCAN": 2.71, "RPBE": 2.63, "PBEsol": 2.91}, "work_function_with_the_species_in_r²SCAN_eV": 2.42}, "lines": [{"line": "O 1s", "atom": "O1", "which_is": "O in MeSO3H, bonded to S, and to Ti of the surface", "atoms_like_it_with_itself": 1, "bond_lengths_ang": {"S": [1.44], "surface Ti": [2.34]}, "height_over_the_clean_face's_outermost_heavy_atom_ang": 2.2, "binding_energy_eV": {"r²SCAN": 534.19, "RPBE": 533.88, "PBEsol": 534.0}, "shifts": [{"from": "free MeSO3H's O bonded to S", "eV": {"r²SCAN": -1.5, "RPBE": -1.77, "PBEsol": -1.57}, "initial-state_part_in_r²SCAN_eV": 1.11, "final-state_part_in_r²SCAN_eV": -2.61}], "in_r²SCAN": {"bader_charge_without_and_with_the_hole_e": [-1.34, -0.81], "species'_gain_of_bader_electrons_with_the_hole": 0.65, "correction_for_the_hole's_images_already_included_eV": -0.01}}, {"line": "S 2p3/2", "atom": "S2", "which_is": "S in MeSO3H, bonded to 3 O and C", "atoms_like_it_with_itself": 1, "bond_lengths_ang": {"O": [1.43, 1.44, 1.63], "C": [1.75]}, "height_over_the_clean_face's_outermost_heavy_atom_ang": 3.1, "binding_energy_eV": {"r²SCAN": 169.85, "RPBE": 169.44, "PBEsol": 169.36}, "shifts": [{"from": "free MeSO3H's S bonded to 3 O and C", "eV": {"r²SCAN": -2.31, "RPBE": -2.46, "PBEsol": -2.28}, "initial-state_part_in_r²SCAN_eV": 0.97, "final-state_part_in_r²SCAN_eV": -3.28}], "in_r²SCAN": {"bader_charge_without_and_with_the_hole_e": [3.1, 2.1], "species'_gain_of_bader_electrons_with_the_hole": 0.91, "correction_for_the_hole's_images_already_included_eV": 0.0}}, {"line": "C 1s", "atom": "C3", "which_is": "C in MeSO3H, bonded to 3 H and S", "atoms_like_it_with_itself": 1, "bond_lengths_ang": {"H": [1.09, 1.09, 1.09], "S": [1.75]}, "height_over_the_clean_face's_outermost_heavy_atom_ang": 3.4, "binding_energy_eV": {"r²SCAN": 287.5, "RPBE": 287.24, "PBEsol": 287.26}, "shifts": [{"from": "free MeSO3H's C bonded to 3 H and S", "eV": {"r²SCAN": -1.93, "RPBE": -2.14, "PBEsol": -1.93}, "initial-state_part_in_r²SCAN_eV": 0.56, "final-state_part_in_r²SCAN_eV": -2.49}], "in_r²SCAN": {"bader_charge_without_and_with_the_hole_e": [-0.1, -1.23], "species'_gain_of_bader_electrons_with_the_hole": 0.79, "correction_for_the_hole's_images_already_included_eV": 0.0}}, {"line": "O 1s", "atom": "O4", "which_is": "O in MeSO3H, bonded to H and S, and to Ti of the surface", "atoms_like_it_with_itself": 1, "bond_lengths_ang": {"H": [0.98], "S": [1.63], "surface Ti": [2.4]}, "height_over_the_clean_face's_outermost_heavy_atom_ang": 2.3, "binding_energy_eV": {"r²SCAN": 535.08, "RPBE": 534.78, "PBEsol": 534.88}, "shifts": [{"from": "free MeSO3H's O bonded to H and S", "eV": {"r²SCAN": -2.51, "RPBE": -2.7, "PBEsol": -2.47}, "initial-state_part_in_r²SCAN_eV": 0.93, "final-state_part_in_r²SCAN_eV": -3.44}], "in_r²SCAN": {"bader_charge_without_and_with_the_hole_e": [-1.29, -0.87], "species'_gain_of_bader_electrons_with_the_hole": 0.91, "correction_for_the_hole's_images_already_included_eV": 0.0}}, {"line": "O 1s", "atom": "O5", "which_is": "O in MeSO3H, bonded to S", "atoms_like_it_with_itself": 1, "bond_lengths_ang": {"S": [1.43]}, "height_over_the_clean_face's_outermost_heavy_atom_ang": 4.3, "doubt": "With a hole in every cell the work function is under 2 eV, so the species probably draws too many electrons. In one such test, putting the holes twice as far apart cut those by 30%, and the line by 0.11 eV. The hole draws much of an electron from the slab, although it lies over 4 Å above the surface. That state may be weak in a spectrum, whose main line would then lie higher.", "binding_energy_eV": {"r²SCAN": 534.11, "RPBE": 533.81, "PBEsol": 533.89}, "shifts": [{"from": "free MeSO3H's O bonded to S (the one at 538.48 eV in r²SCAN, 1.43 Å from its heavy neighbour)", "eV": {"r²SCAN": -1.67, "RPBE": -1.93, "PBEsol": -1.77}, "initial-state_part_in_r²SCAN_eV": 0.84, "final-state_part_in_r²SCAN_eV": -2.51}], "in_r²SCAN": {"bader_charge_without_and_with_the_hole_e": [-1.31, -0.83], "species'_gain_of_bader_electrons_with_the_hole": 0.8, "correction_for_the_hole's_images_already_included_eV": -0.02}}, {"line": "Ti 2p3/2", "atom": "Ti6", "which_is": "surface Ti bonded to 5 N, and to O of the species", "atoms_like_it_with_itself": 2, "bond_lengths_ang": {"N": [2.03, 2.11, 2.12, 2.13, 2.13], "species O": [2.4]}, "height_over_the_clean_face's_outermost_heavy_atom_ang": -0.1, "binding_energy_eV": {"r²SCAN": 454.79, "RPBE": 454.79, "PBEsol": 454.8}, "shifts": [{"from": "the substrate's own line", "eV": {"r²SCAN": 0.06, "RPBE": 0.04, "PBEsol": 0.04}, "initial-state_part_in_r²SCAN_eV": 0.13, "final-state_part_in_r²SCAN_eV": -0.07}], "in_r²SCAN": {"bader_charge_without_and_with_the_hole_e": [1.83, 1.45], "range_of_the_like_atoms'_initial-state_shifts_from_this_one_eV": [0.0, 0.12], "correction_for_the_hole's_images_already_included_eV": 0.0}}], "agreement_of_the_functionals": {"shifts_whose_sign_they_agree_on": 5, "shifts_whose_sign_they_disagree_on": 0, "other_shifts_within_0.1_eV_of_zero_in_one_or_more": 1, "their_mean_span": "0.20 eV, or 12% of the shifts' mean size"}, "clean_face's_top_atoms'_binding_energies_in_r²SCAN_eV": ["Ti bonded to 5 N, 0.2 Å deep: 454.80", "Ti bonded to 6 N, 2.2 Å deep: 454.55"], "structure": {"about": "In Å, with z along the outward normal. The atoms with lines are numbered, and the rest of the species and the slab's nearest atoms follow.", "cell_ang": [[10.77, 0.0, 0.0], [0.0, 10.77, 0.0], [0.0, 0.0, 21.0]], "atoms": ["O1 0.00 0.00 0.00", "S2 0.81 0.83 0.86", "C3 2.33 0.01 1.16", "O4 1.39 2.10 0.03", "O5 0.23 1.33 2.06", "Ti6 1.61 2.21 -2.36", "H 2.77 -0.22 0.18", "H 2.08 -0.91 1.69", "H 2.97 0.65 1.75", "H 0.82 2.87 0.19", "N 1.60 2.22 -4.39", "N 2.03 0.14 -2.25", "N 3.68 2.63 -2.24", "N 1.18 4.29 -2.21", "N -0.48 1.81 -2.27", "Ti -0.06 -0.27 -2.33", "Ti 2.00 0.15 -4.39", "Ti 1.19 4.27 -4.39", "Ti 3.67 2.63 -4.40", "Ti -0.46 1.79 -4.39", "Ti 3.26 4.70 -2.39", "Ti 4.10 0.56 -2.40", "Ti -0.89 3.88 -2.40", "Ti 2.43 -1.93 -2.40", "N -2.13 -0.68 -2.25", "N 4.50 -1.51 -2.23", "N 0.36 -2.35 -2.24"]}, "run_times": ["the ground state of a slab in VASP, in PBEsol and then RPBE and then r²SCAN (113 atoms): 2,870 s on 16 vCPUs (Intel Xeon).", "a core hole of a slab in VASP, in PBEsol and then RPBE and then r²SCAN, 6 runs (113 atoms): 2,265 to 4,260 s each on 16 vCPUs (AMD EPYC, Intel Xeon)."]}